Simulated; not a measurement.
{"film": "amorphous Ga–Zn oxide (Ga:Zn = 1:2)", "defect": "one added Cl", "series": "Added Cl atoms in amorphous Ga–Zn oxide (Ga:Zn = 1:2), from site to site", "method": "Plane-wave PAW DFT in our DFT code, at the one k-point (¼, ¼, ¼) and at the film's own fixed lattice. r²SCAN found the structures, with the middle of a smooth cutoff at 330 eV in the searches and then at 540 eV. HSE06, DD-PBE0 and HISS are single points at those structures, at 510 eV. DD-PBE0 has 1/ε∞ = 0.302 of exact exchange, by the film's calculated ε∞, and HISS is a double range-separated hybrid. An even number of electrons was relaxed without spin, and then tested for a lower magnetic state in r²SCAN, but not in the hybrids. \"HSE06, relaxed\" is no single point, but has each structure converged again in HSE06. At each charge DFT relaxed starting structures about the site. Where a first round of those gave a form of the wanted sort, with an even number of electrons, a learned potential proposed more. The lowest form of that sort was taken, which needn't be the lowest in the cell. Where hops were searched, it then settled, step by step, into any lower minimum that it reaches with its charge kept, either over less than 0.2 eV or, if that minimum is no hop away, by a way no higher than its lowest hop. The film wasn't annealed about it. Only the ion Cl⁻ was searched, between the film's atoms or in the place of an O that it pushes out. The first starts lay within about 3.5 Å of the chosen O, and were followed wherever they relaxed to. A formation energy has the Fermi level at the same method's conduction edge, counts Cl from ½Cl₂ at rest, and has Kumagai and Oba's correction for a charge's images. The edges are from a 2×2×2 mesh through Γ. Electrons that spread over more than a quarter of the atoms are the band's, and give no value. Atoms' charges and spins, lengths and harmonic wavenumbers are r²SCAN's, the last with all but the defect's own atoms held. A free energy adds the ideal gases, those atoms' modes and an O₂'s spin states, less the chosen O's three modes for each O of the film that those atoms include or replace, and no other change in the film's vibrations or edges. To see whether the glass itself had relaxed, each of r²SCAN's forms was undone and relaxed, which can miss a gain. A form one hop away wasn't, and may include one. It's the end of a hop that was recorded, and others may end lower. In, Ga and Zn count as bonded to O, F or N within 2.65, 2.35 and 2.5 Å, and to Cl within 0.35 more. Two anions are bonded within 2.1 Å, or 2.3 with Cl. A metal's count of O leaves out an added O₂. Its bond to O is broken or made if it passes that length by 0.15 Å on both sides. Coordinates are in Å from the middle of the defect's anions, or from the O that has most of a lone hole, as are a form's distances to the chosen site and to other forms. The film's change leaves out any atom that is added or taken out, with its bonds.", "film's_making": "The film is modelled by 7 cubic, periodic and stoichiometric cells of 156 atoms, with no surface and no hydrogen of their own. A learned potential cooled each from a melt, at 30 K/ps from 1,900 to 700 K, at no pressure. Most compositions were cooled more slowly, but those like this one then tend to crystallise. 1 more of this film's cells was dropped for beginning to crystallise. r²SCAN relaxed the cells to zero pressure, though a cube keeps a shear stress of about 1 GPa, and aged them: it put a vacancy (neutral, and +2) or a proton at each O, or a hydride beside each metal atom, relaxed, undid that and relaxed again, and kept any form that was over 0.04 eV lower with no O–O or metal–metal bond. A wider search can still find lower ones. A sputtered or ALD film isn't made so, and its structure may differ.", "known_errors": "At 30 sites of ten such defects in three compositions, r²SCAN's search was repeated with up to twice the starts and other random shakes. Of their 55 forms, 51 kept their energy within 0.05 eV. The other four differed by 0.3 to 0.5 eV (20 to 35% of r²SCAN's mean gap), two each way, so a search can miss a lower form. In cells four times as large, relaxed again in r²SCAN at the lower cutoff and with no new search, 55 formation energies moved by 0.13 eV, and 39 levels by 0.12 (root mean squares; both about 9% of that gap). Those of charged added O, of two holes and of two trapped electrons moved by up to 0.5. At the same structures, 16 r²SCAN levels differed in VASP by 0.04 eV, and 47 formation energies by 0.08 (root mean squares; 3 and 6% of that gap).", "lab_check": "No energy or level of this defect in an amorphous film was compared with a measurement, so those and their trends with composition are unchecked. In crystals, the enthalpies of making ZnCl₂, GaCl₃ and InCl₃ from their metals' oxides and Cl₂, with O₂ given off, were compared with measured ones, at 298 K and with r²SCAN's harmonic modes. HSE06's were 0.06 eV off for each Cl (a root mean square; 25% of these small enthalpies), within our bar of 0.2 eV, r²SCAN's 28%, DD-PBE0's 24% and HISS's 9%. HSE06's changes between metals were off by 12% of the measured changes, within our bar of 50%. None has dispersion, which would lower these open crystals, so errors may cancel there. HSE06's gap of amorphous InGaZnO₄ is 21% under measured ones, and DD-PBE0's and HISS's are 8 to 9% over.", "cell": {"atoms": "Ga24 Zn48 O84", "side_Å": 12.56, "film's_density_g/cm³": 5.14}, "site": "cell 1, site 123, an O that was chosen at random, apart from its cell's others", "cell's_gap_eV": {"r²SCAN": 1.54, "HSE06": 2.8, "DD-PBE0": 4.03, "HISS": 3.71, "HSE06, relaxed": 2.83}, "calculated_static_permittivity_in_the_correction": 10.6, "charges": [{"charge": "−1", "starting_structures": "54", "it_is": "a chloride ion", "its_anions": [{"atom": "Cl", "its_metals_(and_how_many_O_each_has)": "Zn at 2.34 Å (4 O), Zn at 2.39 Å (4 O), Zn at 2.55 Å (4 O)", "Bader_charge_e": -0.65}], "from_the_chosen_site_Å": 7.72, "film's_change": {"furthest_move": "O by 0.65 Å", "move_over_0.5_Å": "1 O", "bonds_made": "1 Zn–O"}, "atoms_within_3.5_Å_xyz": "Cl 0.00 0.00 0.00; Zn 0.04 -2.22 0.75; Zn -1.98 0.90 1.00; Zn -1.64 -0.59 -1.86; O 1.68 1.64 -1.42; O -1.56 -2.38 -0.71; O -2.99 -0.14 -0.37; O -0.93 2.48 1.51; O 2.97 -0.71 0.01; O 1.17 -1.75 2.33; Ga 2.53 -0.65 1.84; Zn 1.43 0.49 -2.89; O -1.58 0.22 2.87; O -0.24 -0.47 -3.26; Ga 0.69 2.33 2.32; O 1.80 0.92 2.72; Ga 3.18 1.04 -0.59; O 1.52 -3.12 -0.26", "its_own_atoms'_wavenumbers_cm⁻¹": [254, 233, 175], "formation_energy_eV": {"r²SCAN": -1.34, "HSE06": -1.26, "DD-PBE0": -1.86, "HISS": -1.8, "HSE06, relaxed": -1.29}, "of_which_the_images'_correction_in_r²SCAN_eV": 0.14, "to_add_for_a_free_energy_eV": {"against": "1 bar of Cl₂", "100 °C": 0.35}}], "note_on_the_runs": "A run of rough relaxations has up to four, with the time of all and the steps of the longest.", "run_times": ["rough r²SCAN relaxations of a search, in our DFT code, 16 runs (156 to 157 atoms): 91 to 753 s each on 4 vCPUs (AMD EPYC, Intel Xeon).", "relaxations with a learned potential, and not DFT (157 atoms): 5 s on one shared H100.", "r²SCAN relaxation and single point, in our DFT code (157 atoms): 353 s on 8 vCPUs (Intel Xeon).", "single points in HSE06, DD-PBE0, HISS, with the search for lower states, in our DFT code (157 atoms): 38 s on one H100.", "HSE06 relaxation and single point, in our DFT code (157 atoms): 26 s on one H100.", "r²SCAN force constants by finite differences, in our DFT code, 2 runs (156 to 157 atoms): 179 to 247 s each on 8 vCPUs (AMD EPYC, Intel Xeon).", "the molecule Cl₂ in each method, with its modes, in our DFT code (2 atoms): 122 s on 8 vCPUs (AMD EPYC).", "rough r²SCAN relaxations of a search, in our DFT code (156 atoms): 7 s on one H200.", "r²SCAN relaxation and single point, in our DFT code (156 atoms): 11 s on one H200.", "single points in HSE06, DD-PBE0, HISS, with the search for lower states, in our DFT code (156 atoms): 33 s on one H200.", "HSE06 relaxation and single point, in our DFT code (156 atoms): 18 s on one H200.", "single points in r²SCAN, HSE06, DD-PBE0, HISS, with the search for lower states, in our DFT code (156 atoms): 92 s on one H200.", "single points in HSE06, with the search for lower states, in our DFT code (156 atoms): 30 s on one H200."]}